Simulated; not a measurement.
{"formula": "Rb3Ce3InSe8", "space_group": "R-3m", "property": "a calculation that gave no result", "of": {"calculation": "magnetocrystalline anisotropy", "settings": {"functional": "r2SCAN", "self-consistent": false}}, "method": {"name": "magnetocrystalline anisotropy, for the crystal as relaxed in r²SCAN+rVV10", "program": "dft"}, "notes": ["The remaining notes are on the crystal's structure and ground state.", "r²SCAN leaves the 4f electron of trivalent Ce at the Fermi level, which can make an insulator a metal. A partly filled 4f shell has several states in r²SCAN, and a calculation can end in one that is up to 0.1 eV per atom above the lowest.", "r²SCAN+rVV10 can give a metal moments that are too large, or that the real one lacks, and can choose the wrong order."], "caution": "The crystal's structure or ground state is in some doubt; see the notes after the results.", "structure": {"cell": {"a": 8.476, "c": 24.101}, "sites": [["Rb", "9d", 0.5, 0, 0.5], ["Ce", "9e", 0.5, 0, 0], ["In", "3a", 0, 0, 0], ["Se", "6c", 0, 0, 0.2663], ["Se", "18h", 0.161, 0.839, 0.0646]], "relaxed_in": "r²SCAN+rVV10", "starting_structure": "a calculated one from the Alexandria database"}, "ground_state": {"method": "r²SCAN+rVV10", "program": "dft", "energy_above_hull_meV_per_atom": 62, "magnetic_order": "ferromagnetic", "kind_of_order_is_decided_in_this_method": false}, "notes_on_the_results": {"notes": ["The anisotropy is not settled, since the spins' response to spin–orbit coupling could not be solved.", "The remaining notes are on the crystal's structure and ground state.", "The magnetic order is undecided, since the lowest states are too close to rank with confidence.", "The ground state's Fermi level lies less than 0.1 eV above a gap of about 0.8 eV, with 2 electrons between them for every 15 atoms, and less than 0.1 eV below a gap of about 0.4 eV, with 1 hole between them for every 15 atoms."]}, "run_times": {"this_calculation": ["r²SCAN single point with force-theorem magnetic anisotropy, stopped by an error (15 atoms, 108 k-points, spin-polarised): 56 s on 16 vCPUs (AMD EPYC)."]}}